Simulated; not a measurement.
{"conductor": "Ni2Al3 (D513)", "space_group": "P-3m1 (164)", "shape": "a free-standing wire along [0001]", "atoms_in_the_bare_cut's_repeat": "Al19Ni13", "nominal_diameter_nm_at_r²SCAN's_lattice": 1.06, "series": ["The wires of Ni2Al3 (D513) along [0001]", "Conductors' bare wires of about 1.25 nm in diameter"], "about": "The ballistic conductance counts the channels that are open along the current, with the atoms at rest. It's the most that this perfect periodic structure could pass, with ideal contacts, and isn't a resistivity: a real line conducts far less once it's longer than a mean free path, and roughness can scatter its surface's states most.", "method": "Plane-wave PAW DFT in VASP, in r²SCAN, PBEsol and RPBE, at 450 eV, with the datasets Al and Ni, about 11 Å of vacuum and no dipole correction. The structure is r²SCAN's, and in PBEsol and RPBE it's scaled evenly to that method's own bulk volume, without being relaxed again. The self-consistent run, which gives the work function, has a Gaussian smearing of 0.06 eV, and k-points that span 60 Å or more. In its fixed potential we took the bands and their slopes at 39 k-points in r²SCAN, on a mesh that is 3 times as fine near the Fermi level. Our own script then continued each level linearly across its cell of that mesh, found the chemical potential at 300 K, and averaged the number of open channels over the electrons' energies. The bulk's values are calculated likewise, along the same direction. The nominal diameter and cross-section are those of a cylinder that holds the conductor's atoms at the bulk's mean volume for an atom. The excess energy is at 0 K, over as much of the bulk crystal as its atoms make, with the rest as Ni metal. That is a lower bound, as the conductor may form a richer compound before it can stand beside that element. 1 fΩ m² is 10⁻¹⁵ Ω m², and one quantum is 77.5 µS.", "structure_found_by": "Of the round cuts of about this diameter through the crystal, we took the one that breaks the fewest bonds for its girth and keeps near the formula, by a count of bonds and not by DFT. It keeps r²SCAN's bulk lattice along its axis, in the shortest repeat. PBEsol relaxed all its atoms, both as cut and from a shaken start with no symmetry. The shaken one ended no lower, to within 9 meV, so r²SCAN then relaxed the other. Longer repeats and other packings weren't searched, so it needn't be the lowest form, and a real wire might reconstruct or break up. r²SCAN's relaxation has 0.1 eV of smearing, and k-points that span 80 Å or more. With those it also tried a start with parallel moments and one with mixed signs. No moment of 0.1 μB stayed that lowers the cell by 3 meV, so the final runs start with no spin.", "tests": "Our sums gave free electrons' exact conductance within 1% in one, two and three dimensions, but they can miscount at a node or a small gap, usually upwards, unless the mesh there is very fine. Several metals' bulk conductances are within about 1% of those that a second code, our DFT code, gave by another method, and CoSi's and CuAl2's within 3%. A finer mesh moved most tested bulks' by at most about 1%. In six wires, of Cu, Ru, Mo, NiAl, CoSi and NbAs, a cutoff of 600 eV, 5 Å more vacuum or denser k-points in the self-consistent run moved r²SCAN's conductance by at most 1.3%, its excess energy by 0.2% and its work function by 0.09 eV (2%). Two other settings matter more. ", "lab_check": "The conductance hasn't been checked against measurements. The work functions missed our check, on 24 clean faces of ten elements, in films of 1.5 nm or more, against Derry, Kern and Worth's recommended values (as arXiv:1902.07811 quotes them). On average r²SCAN's were 0.28 eV (5.9%) off, PBEsol's 0.20 eV (4.2%) and RPBE's 0.41 eV (8.7%), mostly too low, where our mark was 5%. Their changes between faces were 38 to 43% off, against a mark of 35%, though about 89% had the right sign.", "results": {"r²SCAN": {"ballistic_conductance_along": {"[0001]": {"in_quanta_of_2e2_over_h": 8.6, "per_area_of_the_cross_section_per_fOhm_m2": 0.751, "the_bulk's_per_fOhm_m2": 0.427, "over_the_bulk's": 1.76, "quanta_with_the_chemical_potential_shifted_by_eV": {"-0.2": 7.37, "-0.1": 6.98, "+0.1": 7.94, "+0.2": 6.62}, "conductivity_over_the_bulk's_if_all_states_had_one_lifetime": 1.16}}, "density_of_states_at_the_chemical_potential_per_eV_and_atom_of_the_conductor": 0.615, "the_bulk's_density_of_states": 0.245, "work_function_eV": 4.6, "excess_energy_eV_per_atom": 0.636, "excess_energy_per_nominal_surface_J_m2": 2.01}, "PBEsol": {"lengths_scaled_by": 1.0001, "ballistic_conductance_along": {"[0001]": {"in_quanta_of_2e2_over_h": 8.97, "per_area_of_the_cross_section_per_fOhm_m2": 0.784, "the_bulk's_per_fOhm_m2": 0.462, "over_the_bulk's": 1.7, "quanta_with_the_chemical_potential_shifted_by_eV": {"-0.2": 7.96, "-0.1": 7.2, "+0.1": 7.79, "+0.2": 5.89}, "conductivity_over_the_bulk's_if_all_states_had_one_lifetime": 1.14}}, "density_of_states_at_the_chemical_potential_per_eV_and_atom_of_the_conductor": 0.641, "the_bulk's_density_of_states": 0.273, "work_function_eV": 4.57, "excess_energy_eV_per_atom": 0.636, "excess_energy_per_nominal_surface_J_m2": 2.01}, "RPBE": {"lengths_scaled_by": 1.017, "ballistic_conductance_along": {"[0001]": {"in_quanta_of_2e2_over_h": 8.65, "per_area_of_the_cross_section_per_fOhm_m2": 0.73, "the_bulk's_per_fOhm_m2": 0.449, "over_the_bulk's": 1.63, "quanta_with_the_chemical_potential_shifted_by_eV": {"-0.2": 7.98, "-0.1": 6.94, "+0.1": 7.83, "+0.2": 5.77}, "conductivity_over_the_bulk's_if_all_states_had_one_lifetime": 1.12}}, "density_of_states_at_the_chemical_potential_per_eV_and_atom_of_the_conductor": 0.643, "the_bulk's_density_of_states": 0.286, "work_function_eV": 4.42, "excess_energy_eV_per_atom": 0.529, "excess_energy_per_nominal_surface_J_m2": 1.61}}, "agreement_on_the_conductance_per_area": {"[0001]": {"range_across_methods_as_percent_of_their_mean": 7, "it_is": "above the bulk's in every method"}}, "inside_the_wire": {"about": "In r²SCAN. The shares of the conductance along [0001] weigh each state by its projections on the atoms' spheres, which favour d orbitals.", "a_bond_joins_atoms_of_the_ideal_cut_within_A": 2.91, "percent_of_the_bulk's_bonds_lost": 22, "mean_change_in_a_bond's_length_percent": -1.1, "widest_distance_across_between_nuclei_A": 9.0, "percent_of_atoms_that_lost_a_bond": 66, "percent_of_the_conductance_on_those": 70}, "structure_in_r²SCAN": {"repeat_A": [[4.8657, 0.0, 0.0]], "currents'_directions": {"[0001]": [1.0, 0.0, 0.0]}, "atoms_A": [["Al", 1.736, 5.05, 8.747], ["Ni", 4.145, 5.05, 8.747], ["Al", 3.151, 3.059, 7.598], ["Ni", 0.753, 3.064, 7.6], ["Al", 0.033, 5.05, 6.489], ["Al", 0.033, 3.095, 9.876], ["Al", 3.151, 7.041, 7.598], ["Ni", 0.753, 7.035, 7.601], ["Al", 3.151, 5.05, 11.045], ["Ni", 0.753, 5.05, 11.04], ["Al", 0.033, 7.006, 9.876], ["Al", 1.732, 3.065, 5.281], ["Ni", 4.167, 3.107, 5.341], ["Al", 1.732, 1.056, 8.761], ["Ni", 4.167, 1.129, 8.768], ["Al", 1.732, 7.035, 5.281], ["Ni", 4.167, 6.993, 5.34], ["Al", -0.186, 1.126, 6.482], ["Al", 3.168, 5.05, 4.254], ["Ni", 0.738, 5.051, 4.291], ["Al", 1.732, 3.041, 12.199], ["Ni", 4.167, 3.071, 12.132], ["Al", 1.732, 9.044, 8.761], ["Ni", 4.167, 8.972, 8.768], ["Al", 3.168, 1.159, 10.993], ["Ni", 0.738, 1.191, 10.975], ["Al", 1.732, 7.059, 12.199], ["Ni", 4.167, 7.028, 12.132], ["Al", -0.186, 8.973, 6.482], ["Al", -0.186, 5.05, 13.277], ["Al", 3.168, 8.941, 10.993], ["Ni", 0.738, 8.909, 10.974]]}, "run_times": ["r²SCAN relaxation of a bulk crystal, in VASP, 4 runs (1 to 5 atoms): 54 to 247 s each on 16 vCPUs (AMD EPYC, Intel Xeon).", "r²SCAN bands of a bulk crystal, in VASP (5 atoms): 416 s on 32 vCPUs (AMD EPYC).", "PBEsol relaxation of a bulk crystal, in VASP, 4 runs (1 to 5 atoms): 11 to 65 s each on 16 vCPUs (AMD EPYC, Intel Xeon).", "PBEsol bands of a bulk crystal, in VASP (5 atoms): 139 s on 32 vCPUs (AMD EPYC).", "RPBE relaxation of a bulk crystal, in VASP, 4 runs (1 to 5 atoms): 16 to 54 s each on 16 vCPUs (AMD EPYC, Intel Xeon).", "RPBE bands of a bulk crystal, in VASP (5 atoms): 192 s on 32 vCPUs (AMD EPYC).", "PBEsol relaxation of a wire, in VASP, 2 runs (32 atoms): 370 to 457 s each on 32 vCPUs (AMD EPYC).", "r²SCAN relaxation of a wire, in VASP (32 atoms): 496 s on 32 vCPUs (AMD EPYC).", "r²SCAN single point of a wire, in VASP, 2 runs (32 atoms): 916 to 1,053 s each on 32 vCPUs (AMD EPYC, Intel Xeon).", "r²SCAN bands of a wire, in VASP (32 atoms): 1,514 s on 32 vCPUs (Intel Xeon).", "r²SCAN single point of a bulk crystal, in VASP, 2 runs (1 to 5 atoms): 51 to 129 s each on 16 vCPUs (AMD EPYC).", "PBEsol bands of a wire, in VASP (32 atoms): 1,193 s on 32 vCPUs (AMD EPYC).", "PBEsol single point of a bulk crystal, in VASP, 2 runs (1 to 5 atoms): 25 to 41 s each on 16 vCPUs (AMD EPYC).", "RPBE bands of a wire, in VASP (32 atoms): 1,204 s on 32 vCPUs (AMD EPYC).", "RPBE single point of a bulk crystal, in VASP, 2 runs (1 to 5 atoms): 23 to 72 s each on 16 vCPUs (Intel Xeon)."]}